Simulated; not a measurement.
{"formula": "KNaSrCl4", "space_group": "Imma", "property": "refractive index and optical absorption", "method": {"name": "r²SCAN+rVV10 by independent particles, moved to HSE06's gap, without excitons, local fields, phonons or spin–orbit coupling", "program": "dft", "known_error": "In our tests on 54 crystals with direct gaps over 1.2 eV, it missed the refractive index measured below the gap by 3% on average, while Abbe numbers were about a quarter too high, and absorption near the edge was often only half the measured."}, "notes": ["The onsets rest on HSE06's gap, which is too narrow in such halides, and leave out excitons, which lower a real edge and so take back part of that error. In our tests on five, that gap lay from 1.5 eV under the measured edge of absorption to 0.3 above it.", "The remaining notes are on the crystal's structure and ground state.", "The gap of a halide in r²SCAN+rVV10 is typically 25 to 35% too narrow, by our tests."], "caution": "The crystal's structure or ground state is in some doubt; see the notes after the results.", "structure": {"cell": {"a": 9.447, "b": 9.117, "c": 9.539}, "sites": [["K", "4e", 0, 0.25, 0.5848], ["Na", "4c", 0.25, 0.25, 0.25], ["Sr", "4a", 0, 0, 0], ["Cl", "8h", 0, 0.0597, 0.2922], ["Cl", "8i", 0.1882, 0.25, -0.0307]], "relaxed_in": "r²SCAN+rVV10", "starting_structure": "a calculated one from the Alexandria database"}, "values": {"refractive_index_at_long_wavelengths": 1.58, "electronic_permittivity": 2.5, "refractive_index_at_589_nm": 1.6, "refractive_index_at_589_nm_by_polarisation": {"along a": 1.59, "along b": 1.61, "along c": 1.6}, "birefringence_at_long_wavelengths": 0.015, "birefringence_at_589_nm": 0.016, "abbe_number": 48, "onset_of_direct_absorption_at_1_per_μm_eV": 6.3, "onset_above_band_gap_eV": 0.15, "onset_of_direct_absorption_at_10_per_μm_eV": 7.6, "direct_absorption_at_589_nm_per_μm": 0, "efficiency_of_an_ideal_solar_cell_0.5_μm_thick_by_direct_absorption_percent": 0.0}, "ground_state": {"method": "r²SCAN+rVV10", "program": "dft", "energy_above_hull_meV_per_atom": 69, "magnetic_order": "none"}, "notes_on_the_results": {"notes": ["Every transition is moved up by 0.79 eV, which makes the least direct gap 6.15 eV, as in HSE06. That is also its band gap.", "The transition across r²SCAN+rVV10's least direct gap, at Γ, is allowed: its Kane energy 2|p|²/m is 1.20 eV, as a mean over polarisations (0.00 along a, 3.6 along b and 0.00 along c).", "Some polarisation reaches 1 per μm at 6.17 eV, and at 6.48 eV all of them do, a spread of 0.31 eV. By axis, it is first reached at 6.48 eV along a, 6.17 eV along b and 6.48 eV along c.", "Up to 13 eV, the mean ε₂, smoothed by 0.1 eV, has peaks of 3.5 at 8.8 eV and 3.5 at 10.3 eV.", "The remaining notes are on the crystal's structure and ground state.", "The crystal's relaxation moved far from the starting structure."]}, "run_times": {"this_property": ["HSE06 single point with band energies (14 atoms, 16 k-points, bands at 5 k-points): 21 s on 16 vCPUs (Intel Xeon).", "r²SCAN+rVV10 single point with independent-particle optics (14 atoms, 45 k-points, 139 bands, k·p interpolation between the k-points): 91 s on 4 vCPUs (Intel Xeon).", "r²SCAN+rVV10 single point with independent-particle optics (14 atoms, 45 k-points, 1 k-point for the optics, 50 empty bands): 38 s on 4 vCPUs (Intel Xeon).", "Together these used 14 vCPU-minutes."]}}